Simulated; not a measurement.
{"material": "amorphous SiO₂/largely crystalline HfO₂ with an oxide layer of 50% Be and 50% Mg, at 10.9×10¹⁴ cations/cm²", "family": "thinner and thicker dipole layers between amorphous silica and largely crystalline hafnia", "design": {"dopant": "Be", "codopant": "Mg", "share": 50, "cations": 12}, "added_cations_1e14_per_cm2": {"Be": 5.44, "Mg": 5.44}, "method": "Learned potentials made this structure. NEP89 quenched the two films, and PET-MAD relaxed them, and then, with every mass set to 25 u, melted the middle of the stack at 5000 K, held it at 3200 K for 4.5 ps, cooled it to 1400 K in 9 ps and then to 100 K, and relaxed it. r²SCAN at 500 eV (PAW, Γ point, dipole correction) then relaxed it for up to 12 steps, towards 0.12 eV/Å. Atoms tagged 0 stayed where the potentials put them, and those tagged 2 moved as one body. The undoped stacks' and crystalline oxides' values were calculated beforehand in the DFT code, with the same PAW files. A threshold shift is the vacuum step of a blank, which is the same stack with a layer of HfO₂, less this stack's. The blank's layer has as many cations as this one. What HSE06 adds to the blank is taken from a blank with eight. No cell was tested for whether bonds still join the silica to the hafnia.", "check_against_measurements": "At this dose the method failed its check. With La, Al and Y, mean shifts from the blank were 0.37 V off, where predicting no shift gives 0.29, though the three came out in the measured order. From the stack with no layer, which wasn't the check's zero, they were 0.20 V off. The measured values were interpolated or scaled from other doses, and the other elements and quantities are unchecked at this one. No measured shift was compared for Be. Measured with Mg alone, in other stacks: −0.2 V (Ritzenthaler et al., ICICDT 2015) and −0.5 V (Sato et al., VLSI Symposium 2008), both at unknown doses.", "limits": "There is no silicon channel, gate metal or fixed charge, and the layer was put at the interface by hand. The potentials have no explicit long-range electrostatics. PET-MAD's energies favour large dipoles more than r²SCAN's do, so it probably exaggerates differences between layers. The slab's free faces can set its gap. The melt's height is fixed by an assumed volume for each oxide, which the added thickness mostly repeats.", "note": "This is one small glass. Its step scatters from glass to glass by 0.6 to 1.2 V, depending on the layer, so only the mean of many is a prediction. A state's shares are as the DFT code divides it among the atoms, and another division would give other shares.", "zero_of_the_shifts": "The blank only adds HfO₂ to HfO₂, which should shift nothing, yet its vacuum step lies 0.41 ± 0.05 V from that of the stack with no layer, for an unknown cause. So the zero of these shifts is unsure by about that much, and those from the blank were mostly more negative than the measured ones. This layer's mean shift is negative from the blank and positive from the stack with no layer, so the calculation doesn't show which way it moves a threshold.", "threshold_shift_of_all_cells_V": {"mean": -0.399, "standard_error": 0.084, "cells": 128, "mean_from_the_stack_with_no_layer": 0.011}, "r2SCAN": {"vacuum_step_hafnia_less_silica_eV": -1.543, "slab_gap_eV": 3.503, "highest_filled_state_shares": {"O": 0.95, "Si": 0.04, "Hf": 0.0, "Mg": 0.01, "Be": 0.0}, "lowest_empty_state_shares": {"O": 0.39, "Si": 0.0, "Hf": 0.59, "Mg": 0.01, "Be": 0.01}, "threshold_shift_V": -0.779, "largest_force_left_eV_per_angstrom": 0.106, "dopants": {"Be": {"effective_coordination_number": 3.4, "oxygen_bond_angstrom": 1.59, "share_of_its_oxygens_on_Si": 0.21, "share_of_its_oxygens_on_Hf": 0.89}, "Mg": {"effective_coordination_number": 3.75, "oxygen_bond_angstrom": 2.017, "share_of_its_oxygens_on_Si": 0.65, "share_of_its_oxygens_on_Hf": 0.47}}, "Si_O_Si_bridges": 40, "oxygens_on_one_Si": 16, "O_O_bonds": 0}, "structure_from_the_learned_potentials": {"cell_angstrom": [10.5, 10.5, 29.0], "elements": "O O O O O Si Si O Si Si Si Si O O O O O O Si O O O Si O Si Si O Si Si O O O O O O Si O O O O Si O O O O Si Si Si O O O Si Si Si O O O O O O O Si O O O Si O O Si Si O O Hf Hf O Hf Hf O Hf O O O O O Hf O O O O Hf O O Hf Hf Hf Hf Hf O Hf O O Hf Hf O O O O O O O O Hf O O Hf O Hf O O O O O Hf O O Hf O O O O O Hf O O O O Hf O Hf O O O Hf O Mg Be Mg Mg O O Mg O Mg O O O Be O Be O Mg Be O Be O O Be O", "tags": "111000101010110100111100010011000101110011101011010100111101110001110000212121122211121111122121111122212111222222222221211111122122211121121222111111111111111111111111", "positions_angstrom": [[7.286, 0.635, 9.902], [1.554, 8.007, 10.196], [9.329, 5.712, 13.67], [3.056, 2.138, 5.537], [9.836, 2.84, 7.83], [6.588, 8.017, 8.786], [8.585, 5.925, 12.179], [6.633, 6.939, 7.582], [2.592, 9.322, 10.269], [5.746, 5.693, 7.094], [7.118, 2.105, 10.611], [9.728, 3.36, 6.275], [9.378, 9.669, 10.698], [4.248, 0.177, 13.185], [7.892, 8.933, 8.632], [2.562, 2.948, 11.281], [4.562, 0.267, 6.704], [6.863, 2.815, 7.77], [6.104, 7.814, 14.787], [1.917, 4.886, 13.09], [8.323, 3.027, 10.278], [6.369, 7.242, 10.138], [1.737, 2.535, 6.37], [1.404, 1.349, 7.447], [3.181, 6.99, 6.95], [1.936, 6.562, 9.566], [0.522, 5.616, 8.779], [4.098, 9.515, 7.571], [9.079, 9.033, 12.175], [5.243, 8.204, 13.459], [2.936, 9.624, 8.722], [5.341, 8.984, 8.46], [10.031, 4.957, 6.4], [1.992, 0.198, 10.866], [1.696, 6.51, 6.549], [1.495, 1.698, 11.265], [3.814, 8.897, 11.263], [2.609, 8.569, 13.543], [3.284, 7.019, 8.584], [5.412, 4.876, 8.456], [4.827, 1.148, 14.386], [0.518, 2.07, 9.914], [7.128, 5.202, 12.304], [1.871, 3.975, 7.139], [6.825, 1.834, 12.18], [6.883, 3.196, 6.175], [1.127, 8.881, 14.14], [2.864, 4.47, 11.832], [3.531, 8.483, 6.448], [9.353, 8.687, 16.84], [0.426, 2.668, 5.415], [3.997, 9.107, 12.874], [5.512, 3.273, 8.57], [0.095, 1.511, 8.402], [9.644, 5.452, 11.115], [7.427, 7.109, 17.516], [2.44, 5.453, 10.576], [10.499, 9.003, 12.984], [6.562, 4.777, 6.045], [4.284, 0.5, 15.781], [8.002, 10.01, 12.884], [8.488, 10.168, 9.435], [9.449, 0.382, 8.304], [4.343, 6.039, 6.37], [8.344, 2.953, 5.567], [7.584, 1.004, 13.362], [5.686, 2.8, 10.084], [7.02, 8.975, 15.467], [0.892, 5.282, 7.24], [4.426, 1.811, 6.328], [4.299, 2.592, 7.751], [5.72, 2.302, 5.48], [7.366, 1.768, 23.155], [0.365, 2.76, 19.475], [2.113, 0.624, 23.575], [0.395, 8.21, 19.431], [3.865, 1.775, 23.155], [7.337, 4.492, 17.948], [0.162, 1.673, 14.646], [2.11, 5.878, 23.583], [0.363, 3.028, 21.576], [9.113, 8.318, 23.524], [5.604, 9.553, 19.97], [1.19, 10.26, 14.982], [3.934, 2.802, 19.457], [5.618, 0.624, 23.578], [2.089, 4.123, 19.905], [3.694, 3.907, 17.887], [5.775, 1.669, 19.056], [7.324, 3.115, 19.426], [9.151, 4.197, 19.884], [0.36, 5.553, 21.768], [3.861, 7.028, 23.152], [5.544, 5.985, 17.212], [9.114, 9.686, 22.046], [7.327, 8.164, 19.41], [9.081, 5.567, 18.101], [5.583, 4.048, 19.98], [0.707, 5.432, 14.521], [9.061, 6.948, 19.541], [9.111, 5.876, 23.585], [0.362, 1.771, 23.156], [5.614, 9.689, 22.05], [9.092, 1.752, 19.083], [5.613, 5.88, 23.582], [2.13, 9.413, 20.048], [8.867, 1.775, 13.865], [2.078, 6.951, 19.707], [7.366, 0.303, 21.757], [5.612, 3.066, 23.53], [9.114, 3.063, 23.538], [2.112, 9.692, 22.046], [2.11, 8.319, 23.518], [0.362, 8.279, 21.565], [7.364, 7.025, 23.155], [0.362, 0.306, 21.76], [9.113, 4.435, 22.063], [7.372, 3.026, 21.576], [5.609, 8.32, 23.524], [9.416, 6.062, 16.095], [3.864, 8.28, 21.566], [6.438, 0.952, 14.504], [2.127, 5.454, 18.232], [3.528, 9.677, 18.011], [2.159, 1.57, 19.197], [9.305, 0.023, 17.814], [1.945, 4.958, 16.139], [7.368, 8.275, 21.568], [3.862, 5.552, 21.769], [5.637, 7.089, 19.332], [3.866, 0.306, 21.762], [5.613, 4.44, 22.06], [2.115, 3.065, 23.53], [0.048, 3.656, 15.113], [1.867, 2.246, 16.099], [9.686, 1.16, 16.37], [0.361, 7.027, 23.152], [7.098, 9.894, 18.051], [3.809, 8.108, 19.388], [9.112, 0.619, 23.576], [9.145, 9.453, 19.846], [7.365, 5.552, 21.768], [2.11, 4.438, 22.059], [3.865, 3.028, 21.573], [5.786, 5.693, 10.994], [7.888, 8.319, 16.564], [9.825, 4.035, 9.93], [5.604, 4.402, 13.726], [0.747, 9.97, 18.176], [0.761, 7.556, 15.077], [2.443, 0.359, 16.398], [0.817, 1.667, 12.697], [5.3, 9.613, 16.677], [3.712, 6.599, 17.884], [0.488, 6.834, 17.812], [0.33, 4.028, 17.892], [6.129, 0.169, 19.059], [4.41, 4.81, 12.13], [1.019, 3.557, 16.389], [4.452, 2.707, 14.258], [3.567, 3.572, 15.857], [8.453, 6.07, 14.873], [5.13, 4.843, 15.702], [2.165, 10.439, 18.891], [8.438, 7.568, 12.146], [7.004, 6.481, 14.713], [10.32, 7.462, 16.421], [5.073, 7.652, 16.068]]}, "structure_after_r2SCAN": {"cell_angstrom": [10.5, 10.5, 29.0], "elements": "O O O O O Si Si O Si Si Si Si O O O O O O Si O O O Si O Si Si O Si Si O O O O O O Si O O O O Si O O O O Si Si Si O O O Si Si Si O O O O O O O Si O O O Si O O Si Si O O Hf Hf O Hf Hf O Hf O O O O O Hf O O O O Hf O O Hf Hf Hf Hf Hf O Hf O O Hf Hf O O O O O O O O Hf O O Hf O Hf O O O O O Hf O O Hf O O O O O Hf O O O O Hf O Hf O O O Hf O Mg Be Mg Mg O O Mg O Mg O O O Be O Be O Mg Be O Be O O Be O", "tags": "111000101010110100111100010011000101110011101011010100111101110001110000212121122211121111122121111122212111222222222221211111122122211121121222111111111111111111111111", "positions_angstrom": [[7.263, 0.635, 9.882], [1.508, 8.007, 10.159], [9.274, 5.698, 13.585], [3.056, 2.138, 5.537], [9.836, 2.84, 7.83], [6.588, 8.017, 8.786], [8.532, 5.93, 12.096], [6.633, 6.939, 7.582], [2.552, 9.313, 10.247], [5.746, 5.693, 7.094], [7.094, 2.099, 10.6], [9.728, 3.36, 6.275], [9.361, 9.691, 10.691], [4.2, 0.164, 13.121], [7.892, 8.933, 8.632], [2.552, 2.94, 11.254], [4.562, 0.267, 6.704], [6.863, 2.815, 7.77], [6.034, 7.775, 14.724], [1.878, 4.869, 13.055], [8.307, 3.011, 10.27], [6.368, 7.244, 10.137], [1.737, 2.535, 6.37], [1.404, 1.349, 7.447], [3.181, 6.99, 6.95], [1.917, 6.562, 9.545], [0.522, 5.616, 8.779], [4.098, 9.515, 7.571], [9.023, 9.037, 12.147], [5.163, 8.178, 13.412], [2.936, 9.624, 8.722], [5.341, 8.984, 8.46], [10.031, 4.957, 6.4], [1.963, 0.191, 10.856], [1.696, 6.51, 6.549], [1.481, 1.697, 11.246], [3.762, 8.859, 11.236], [2.536, 8.584, 13.508], [3.284, 7.019, 8.584], [5.412, 4.876, 8.456], [4.766, 1.14, 14.322], [0.503, 2.073, 9.908], [7.083, 5.195, 12.239], [1.871, 3.975, 7.139], [6.783, 1.839, 12.165], [6.883, 3.196, 6.175], [1.058, 8.883, 14.122], [2.834, 4.463, 11.799], [3.531, 8.483, 6.448], [9.262, 8.66, 16.78], [0.426, 2.668, 5.415], [3.932, 9.094, 12.836], [5.512, 3.273, 8.57], [0.095, 1.511, 8.402], [9.586, 5.478, 11.02], [7.329, 7.09, 17.44], [2.423, 5.458, 10.558], [10.425, 9.029, 12.98], [6.562, 4.777, 6.045], [4.21, 0.497, 15.71], [7.904, 9.984, 12.831], [8.476, 10.179, 9.422], [9.449, 0.382, 8.304], [4.343, 6.039, 6.37], [8.344, 2.953, 5.567], [7.517, 0.975, 13.329], [5.669, 2.798, 10.081], [6.955, 8.936, 15.388], [0.892, 5.282, 7.24], [4.426, 1.811, 6.328], [4.299, 2.592, 7.751], [5.72, 2.302, 5.48], [7.256, 1.734, 23.064], [0.264, 2.741, 19.377], [2.003, 0.591, 23.484], [0.282, 8.19, 19.34], [3.756, 1.741, 23.064], [7.232, 4.477, 17.862], [0.112, 1.672, 14.604], [2.001, 5.844, 23.492], [0.253, 2.994, 21.485], [9.004, 8.284, 23.433], [5.496, 9.538, 19.875], [1.123, 10.254, 14.973], [3.835, 2.781, 19.363], [5.508, 0.591, 23.487], [1.983, 4.098, 19.815], [3.614, 3.902, 17.808], [5.673, 1.647, 18.968], [7.217, 3.096, 19.336], [9.045, 4.176, 19.791], [0.251, 5.52, 21.677], [3.751, 6.994, 23.061], [5.457, 5.952, 17.146], [9.004, 9.652, 21.955], [7.228, 8.143, 19.326], [8.983, 5.546, 18.014], [5.477, 4.024, 19.888], [0.638, 5.423, 14.451], [8.962, 6.923, 19.457], [9.001, 5.842, 23.494], [0.253, 1.737, 23.064], [5.505, 9.656, 21.959], [8.99, 1.732, 19.015], [5.503, 5.847, 23.491], [2.031, 9.39, 19.961], [8.817, 1.714, 13.836], [1.974, 6.936, 19.622], [7.256, 0.269, 21.666], [5.503, 3.033, 23.439], [9.004, 3.029, 23.447], [2.003, 9.658, 21.955], [2.0, 8.286, 23.427], [0.252, 8.246, 21.474], [7.254, 6.992, 23.064], [0.252, 0.273, 21.669], [9.003, 4.402, 21.972], [7.263, 2.992, 21.485], [5.5, 8.287, 23.433], [9.323, 6.057, 16.01], [3.754, 8.246, 21.475], [6.374, 0.936, 14.473], [2.036, 5.45, 18.15], [3.417, 9.674, 17.927], [2.061, 1.542, 19.097], [9.192, 0.018, 17.739], [1.858, 4.955, 16.073], [7.258, 8.241, 21.477], [3.752, 5.519, 21.678], [5.542, 7.074, 19.268], [3.757, 0.272, 21.671], [5.503, 4.407, 21.969], [2.005, 3.032, 23.439], [-0.034, 3.657, 15.044], [1.806, 2.262, 16.033], [9.638, 1.186, 16.339], [0.252, 6.994, 23.061], [7.001, 9.891, 17.969], [3.705, 8.097, 19.294], [9.002, 0.586, 23.485], [9.03, 9.43, 19.77], [7.255, 5.518, 21.678], [2.001, 4.405, 21.968], [3.755, 2.994, 21.482], [5.732, 5.7, 10.951], [7.811, 8.276, 16.486], [9.804, 4.019, 9.887], [5.565, 4.391, 13.664], [0.626, 9.965, 18.128], [0.691, 7.548, 15.032], [2.384, 0.379, 16.363], [0.802, 1.676, 12.677], [5.229, 9.599, 16.585], [3.624, 6.586, 17.81], [0.392, 6.819, 17.733], [0.225, 4.015, 17.801], [6.026, 0.153, 18.969], [4.374, 4.814, 12.101], [0.939, 3.566, 16.316], [4.4, 2.695, 14.178], [3.479, 3.567, 15.76], [8.382, 6.035, 14.782], [5.048, 4.825, 15.632], [2.048, 10.423, 18.818], [8.394, 7.573, 12.103], [6.925, 6.435, 14.65], [10.226, 7.441, 16.352], [5.0, 7.628, 16.004]]}, "run_times": ["melt and quench of 2 cells with the learned potential PET-MAD, 64 runs (168 atoms): 2,767 to 6,503 s each on 4 vCPUs (AMD EPYC, Intel Xeon).", "r²SCAN relaxation, 128 runs (168 atoms): 121 to 727 s each on 16 vCPUs (AMD EPYC, Intel Xeon).", "HSE06 single point, 4 runs (168 atoms): 395 to 955 s each on 16 vCPUs (AMD EPYC, Intel Xeon)."]}